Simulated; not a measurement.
{"formula": "CdSnSb2", "space_group": "I-42d", "property": "lattice thermal conductivity", "of": {"temperature_K": 300}, "method": {"name": "the phonons' Boltzmann equation with three-phonon, four-phonon and isotope scattering but none by electrons, and wave-like tunnelling between branches, on forces from r²SCAN+rVV10", "program": "The DFT code, phono3py 4.13 and FourPhonon 1.3, with our own scripts for the force constants", "known_error": "In our test of r²SCAN near 300 K on 44 crystals that are bonded in three dimensions, it lay typically 13% above single crystals' measured values and 50% above polycrystals', and one in ten was off by a factor of 2. None of those was a metal or a magnet, or held hydrogen."}, "notes": ["The crystal is taken as perfectly ordered, and any mixing of its elements on one kind of site, as in a solid solution, would usually lower the conductivity, and greatly if their masses differ widely.", "The conductivity is a mean over directions, for the perfect lattice as it is at 0 K, whether or not that survives to this temperature.", "The force constants were fitted to the forces in 140 randomly displaced supercells, without the long-range forces of Born charges, which need a gap.", "The strongest bonds set the cubic forces' share, which says little of a loosely held atom.", "The carriers' medians are weighted by the heat that each mode carries, and that of the free path needn't be the product of the other two. These medians follow whichever modes still carry the heat, so more scattering can raise them.", "Branches are counted from the lowest at each wavevector.", "The phonons' mesh has 1,210 wavevectors, and a listed mode's share of the heat is that of all its equivalent wavevectors together. The modes nearest Γ also stand for the longer waves that the mesh misses, so their shares, and those of the lowest frequencies, depend on the mesh. The four-phonon rates are sampled at random, so the lifetime and share of a mode that is scattered mostly that way can be far off.", "Tunnelling between branches is in the conductivity, and is left out of the shares of the heat and of the medians.", "The grains' walls are taken to scatter every phonon. The values by axis within one grain have the bulk crystal's tunnelling.", "The heat capacity and the diffusivity too are the vibrations' alone.", "The supercells' electrons are smeared by 0.2 eV, which weakens any anomaly that comes from the Fermi surface.", "Wavevectors q are in the reciprocal axes of the conventional cell.", "The values leave out spin–orbit coupling."], "caution": "The crystal's structure or ground state is in some doubt; see the notes after the results.", "structure": {"cell": {"a": 6.531, "c": 12.904}, "sites": [["Cd", "4a", 0, 0, 0], ["Sn", "4b", 0, 0, 0.5], ["Sb", "8d", 0.2481, 0.25, 0.125]], "relaxed_in": "r²SCAN+rVV10", "starting_structure": "a calculated one from the Materials Project"}, "values": {"conductivity_W_per_m_K": 5.3, "conductivity_by_axis_W_per_m_K": {"a": 5.2, "b": 5.2, "c": 5.4}, "isotopically_pure_conductivity_W_per_m_K": 5.3, "conductivity_in_100_nm_grains_W_per_m_K": 2.3, "conductivity_by_axis_within_one_100_nm_grain_W_per_m_K": {"a": 2.3, "b": 2.3, "c": 2.2}, "frequency_below_which_heat_is_carried_in_100_nm_grains_cm-1": {"50%": 38, "90%": 96}, "percent_of_heat_by_the_lowest_three_branches_in_100_nm_grains": 47, "lattice_thermal_diffusivity_mm2_per_s": 4.5, "isochoric_heat_capacity_MJ_per_m3_K": 1.17, "heat_carriers": {"median_free_path_nm": 180, "median_speed_km_per_s": 1.8, "median_lifetime_ps": 92, "percent_of_heat_capacity_that_carries_half_the_heat": 0.63}, "frequency_below_which_heat_is_carried_cm-1": {"50%": 23, "90%": 64}, "percent_of_heat_by_frequency_cm-1": {"0 to 10": 12, "10 to 20": 30, "20 to 30": 23, "30 to 40": 10, "40 to 50": 7, "50 to 60": 5, "60 to 70": 2, "70 to 80": 2, "80 to 90": 1, "90 to 100": 2, "over 100": 4}, "percent_of_heat_by_branch": {"1": 28, "2": 30, "3": 16, "4": 2, "5": 4, "6": 4, "7 to 24": 17}, "modes_that_carry_the_most_heat": [{"branch": 3, "at": "q = (1/11, 0, 0)", "equivalent_wavevectors": 4, "frequency_cm-1": 15, "speed_km_per_s": 3.3, "lifetime_ps": 260, "percent_of_heat": 4.6}, {"branch": 2, "at": "q = (1/11, 0, 0)", "equivalent_wavevectors": 4, "frequency_cm-1": 10, "speed_km_per_s": 2.0, "lifetime_ps": 660, "percent_of_heat": 4.4}, {"branch": 1, "at": "q = (1/11, 0, 0)", "equivalent_wavevectors": 4, "frequency_cm-1": 9, "speed_km_per_s": 2.0, "lifetime_ps": 600, "percent_of_heat": 4.0}, {"branch": 2, "at": "q = (1/11, 0, 1/5)", "equivalent_wavevectors": 8, "frequency_cm-1": 14, "speed_km_per_s": 2.0, "lifetime_ps": 290, "percent_of_heat": 3.6}, {"branch": 3, "at": "q = (0, 0, 1/5)", "equivalent_wavevectors": 2, "frequency_cm-1": 17, "speed_km_per_s": 3.2, "lifetime_ps": 300, "percent_of_heat": 3.1}, {"branch": 3, "at": "q = (1/11, 0, 1/5)", "equivalent_wavevectors": 8, "frequency_cm-1": 25, "speed_km_per_s": 3.4, "lifetime_ps": 76, "percent_of_heat": 2.7}, {"branch": 1, "at": "q = (1/11, 0, 1/5)", "equivalent_wavevectors": 8, "frequency_cm-1": 10, "speed_km_per_s": 1.4, "lifetime_ps": 410, "percent_of_heat": 2.5}, {"branch": 2, "at": "q = (0, 0, 1/5)", "equivalent_wavevectors": 2, "frequency_cm-1": 11, "speed_km_per_s": 2.0, "lifetime_ps": 570, "percent_of_heat": 2.2}], "heat_capacity_weighted_anharmonic_linewidth_percent_of_frequency": 1.6, "cubic_forces_at_classical_thermal_displacements_percent_of_harmonic": 20, "four_phonon_percent_of_heat_carrying_phonons_scattering": 23, "tunnelling_percent_of_conductivity": 2}, "ground_state": {"method": "r²SCAN+rVV10", "program": "dft", "energy_above_hull_meV_per_atom": 0, "magnetic_order": "none"}, "notes_on_the_results": {"notes": ["In r²SCAN+rVV10 the crystal has no gap, or one of under 0.1 eV. Heat that electrons carry, which is most of a good metal's, is left out, and so is their scattering of phonons. In our test, InAs, InSb and black phosphorus, whose calculated gaps are under 0.1 eV, came within 13% of their measured conductivities. Cu, TiC and θ-TaN came within 15% of the lattice's part in published calculations that have that scattering, but W was 4 times as high. Al was about 2 to 3.5 times as high as published even without it. TiN, HfN, TaC and NbC, which were checked for their high values, were 4 to 9 times as high as published lattice parts.", "The conductivity would be 39% higher without four-phonon scattering, and 1% lower in the relaxation-time approximation.", "Our own correction for the longest sound waves, which phono3py's mesh samples poorly, gives 15% of the conductivity.", "Tunnelling isn't calculated again for the mean values without four-phonon scattering, with one isotope of each element and in grains, but is held at 0.11 W/(m K).", "By the fitted force constants, the lowest optical mode at Γ is 32 cm⁻¹, moving the atoms mostly perpendicular to c, with 45% of its kinetic energy on Cd, 43% on Sb and 12% on Sn; and the lowest mode of the waves that double the cell, at q = (1/2, 1/2, 0), is 28 cm⁻¹, with 46% of its kinetic energy on Sb, 39% on Cd and 14% on Sn. Under 40 cm⁻¹ the fit can be off by tens of cm⁻¹, and can hide a weak instability.", "A separate calculation of its harmonic spectrum, by frozen waves, found no imaginary mode at its own wavevectors.", "The remaining notes are on the crystal's structure and ground state.", "The ground state's bands, in r²SCAN+rVV10, touch or overlap only slightly, and that functional can close a real gap."]}, "run_times": {"this_property": ["Drawing of randomly displaced supercells: 1 s on 4 vCPUs (Intel Xeon).", "r²SCAN+rVV10 single point, 144 runs: from 13 s (24 atoms, 16 k-points) to 85 s (40 atoms, 60 k-points) on 16 vCPUs (AMD EPYC), summing to 59 min.", "phono3py and FourPhonon, phonon Boltzmann transport with three-phonon scattering and randomly sampled four-phonon processes, after a fit of force constants to given forces (8 atoms, 1,210 three-phonon q-points): 3.3 min on 16 vCPUs (AMD EPYC).", "Together these used 17 vCPU-hours."]}}